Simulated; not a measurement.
{"formula": "Na2Mn(CO3)(PO4)", "space_group": "P2_1/m", "property": "magnetic ground state among collinear orders", "method": {"name": "r²SCAN+U (U = 1.7 eV on Mn)", "program": "dft", "known_error": "On oxides and halides with a U in our tests, it told rightly whether a magnet has a net moment or is an antiferromagnet in 158 of 184, missed measured ordered moments by 0.3 μB on average, and gave an order to 10 of 11 that really have none. Its competing phases and elements may have used any of our builds. Put on one zero, their energies agreed within 0.13 meV per atom in nine of ten, but about one magnetic run in fifty ended in another state."}, "notes": ["The moments are spins alone, and a site's is that within a sphere whose radius is about 0.4 of its atom's shortest bond.", "A label such as O1 counts that element's sites, in the structure's order.", "In our tests on oxides, the gap in r²SCAN with a U missed measured ones by 0.5 eV on average, and was about as often too wide as too narrow."], "caution": "Some of these results are doubtful; see the notes after them.", "structure": {"cell": {"a": 5.185, "b": 6.462, "c": 8.968, "beta": 90.37}, "sites": [["Na", "4f", 0.2257, 0.0057, 0.2679], ["Mn", "2e", 0.2292, 0.25, 0.857], ["C", "2e", 0.2892, 0.25, 0.5793], ["P", "2e", 0.6999, 0.25, 0.072], ["O", "2e", 0.0753, 0.25, 0.66], ["O", "2e", 0.2774, 0.25, 0.441], ["O", "2e", 0.3985, 0.25, 0.0499], ["O", "2e", 0.4946, 0.25, 0.6592], ["O", "2e", 0.8283, 0.25, 0.9192], ["O", "4f", 0.2246, 0.5582, 0.8367]], "relaxed_in": "r²SCAN+U (U = 1.7 eV on Mn)", "starting_structure": "a calculated one from the Materials Project"}, "values": {"magnetic_order": "ferromagnetic", "kind_of_order_is_decided_in_this_method": false, "net_moment_μB_per_formula_unit": 4.0, "magnetisation_T": 0.31, "site_moments_μB": {"Mn": 3.44, "O1": -0.06, "O5": 0.04}, "list_of_orders": [{"order": "spins opposed in none of the Mn–Mn pairs at 4.77 Å, none at 4.98 Å and all at 7.54 Å", "energy_meV_per_magnetic_atom": 0.0}, {"order": "parallel spins", "energy_meV_per_magnetic_atom": 0}, {"order": "spins opposed in all of the Mn–Mn pairs at 4.77 Å, none at 4.98 Å and all at 7.54 Å", "energy_meV_per_magnetic_atom": 0.3}, {"order": "spins opposed in all of the Mn–Mn pairs at 4.77 Å, none at 4.98 Å and none at 7.54 Å", "energy_meV_per_magnetic_atom": 0.3}]}, "ground_state": {"method": "r²SCAN+U", "program": "dft", "energy_above_hull_meV_per_atom": 0}, "notes_on_the_results": {"notes": ["By their coarse meshes of k-points, the list's energies can be several meV off.", "The magnetic order is undecided, since the lowest states are too close to rank with confidence. One of them has opposed spins and no net moment, and the values are for another.", "This is the lowest state found from 11 collinear starts. The list's distances and energies, per Mn, are from rougher runs with fewer k-points, on the structure relaxed from parallel spins. With the full k-points, and relaxed only where that promised a gain, the best other state lies within 0.1 meV per Mn of it. In the rougher runs, an opposed order at +1.5 meV per Mn has a gap in r²SCAN+U that is 0.17 eV wider than parallel spins'. The list leaves out further states, from +1.3 up.", "The electrons with a U may settle in several states, and this is the lowest that a search found in this cell."]}}